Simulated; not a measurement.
{"material": "amorphous SiO₂/largely crystalline HfO₂ with an oxide layer of 75% Ac and 25% Ga", "family": "dipole layers between amorphous silica and largely crystalline hafnia", "design": {"dopant": "Ac", "codopant": "Ga", "share": 25}, "added_cations_1e14_per_cm2": {"Ac": 5.44, "Ga": 1.81}, "method": "Learned potentials made this structure. NEP89 quenched the two films, and PET-MAD relaxed them, and then, with every mass set to 25 u, melted the middle of the stack at 5000 K, held it at 3200 K for 4.5 ps, cooled it to 1400 K in 9 ps and then to 100 K, and relaxed it. r²SCAN at 500 eV (PAW, Γ point, dipole correction) then relaxed it for up to 12 steps, towards 0.12 eV/Å. Atoms tagged 0 stayed where the potentials put them, and those tagged 2 moved as one body. The undoped stacks' and crystalline oxides' values were calculated beforehand in the DFT code, with the same PAW files. A threshold shift is the vacuum step of a blank, which is the same stack with a layer of HfO₂, less this stack's.", "check_against_measurements": "This method missed its check: for six elements, differences between mean shifts were 0.32 V off, where 0.25 was allowed and predicting no change gives 0.44. That supports a large change's direction, and not its size. The other quantities are unchecked. No measured shift was compared for Ac. No measured shift was compared for Ga.", "limits": "There is no silicon channel, gate metal or fixed charge, and the layer was put at the interface by hand. The potentials have no explicit long-range electrostatics. PET-MAD's energies favour large dipoles more than r²SCAN's do, so it probably exaggerates differences between layers. The slab's free faces can set its gap. The melt's height is fixed by an assumed volume for each oxide, which the added thickness mostly repeats.", "note": "This is one small glass. Its step scatters from glass to glass by 0.6 to 1.2 V, depending on the layer, so only the mean of many is a prediction. A state's shares are as the DFT code divides it among the atoms, and another division would give other shares.", "zero_of_the_shifts": "The blank only adds HfO₂ to HfO₂, which should shift nothing, yet its vacuum step lies 0.26 ± 0.05 V from that of the stack with no layer, for an unknown cause. So the zero of these shifts is unsure by about that much, and those from the blank were mostly more negative than the measured ones.", "threshold_shift_of_all_cells_V": {"mean": -0.491, "standard_error": 0.072, "cells": 126, "mean_from_the_stack_with_no_layer": -0.238}, "r2SCAN": {"vacuum_step_hafnia_less_silica_eV": 0.06, "slab_gap_eV": 3.703, "highest_filled_state_shares": {"O": 0.94, "Si": 0.0, "Hf": 0.04, "Ac": 0.01, "Ga": 0.0}, "lowest_empty_state_shares": {"O": 0.62, "Si": 0.36, "Hf": 0.0, "Ac": 0.02, "Ga": 0.0}, "threshold_shift_V": -1.327, "largest_force_left_eV_per_angstrom": 0.095, "dopants": {"Ac": {"effective_coordination_number": 5.75, "oxygen_bond_angstrom": 2.559, "share_of_its_oxygens_on_Si": 0.62, "share_of_its_oxygens_on_Hf": 0.54}, "Ga": {"effective_coordination_number": 3.75, "oxygen_bond_angstrom": 1.837, "share_of_its_oxygens_on_Si": 0.62, "share_of_its_oxygens_on_Hf": 0.12}}, "Si_O_Si_bridges": 38, "oxygens_on_one_Si": 20, "O_O_bonds": 0}, "structure_from_the_learned_potentials": {"cell_angstrom": [10.5, 10.5, 30.0], "elements": "O O Si O O O O O O Si Si O Si Si Si O O O Si O O O Si O O O Si Si O O Si O O O Si O Si O O Si O O O O O Si O Si O Si Si O O Si Si Si O O O O O Si O O O O Si Si O O O O Hf O O Hf Hf O O Hf O O O Hf O O O O O O O O O Hf O O O Hf Hf O O Hf O Hf O O Hf O Hf O Hf O O O Hf O Hf Hf O O O O O Hf Hf O Hf Hf Hf Hf O O O O O O Hf O O O O Hf O O O O Ac Ga Ac O Ga O O Ac O O O O O Ac Ac Ac O O", "tags": "01111011100000101111101111100001011011100010001001100011011011101101010121122121111122211211222211222111122221212111122222112112111111221122222211111111111111111111", "positions_angstrom": [[4.499, 5.243, 8.264], [2.038, 2.606, 9.874], [7.371, 0.744, 11.245], [0.338, 2.517, 18.283], [1.834, 8.393, 11.319], [5.368, 9.921, 8.094], [7.669, 1.921, 12.318], [7.029, 9.773, 11.928], [9.649, 8.914, 12.305], [0.792, 3.009, 8.914], [7.914, 2.068, 6.64], [8.447, 5.785, 8.773], [2.76, 0.124, 5.9], [0.438, 2.083, 6.129], [7.847, 6.119, 10.224], [2.792, 8.955, 5.486], [10.397, 5.138, 15.454], [7.988, 7.713, 10.533], [9.458, 8.519, 13.946], [6.267, 5.628, 10.348], [8.47, 9.671, 14.502], [0.823, 3.657, 5.745], [3.361, 8.218, 10.966], [6.264, 1.127, 10.11], [7.61, 4.413, 13.457], [8.925, 5.334, 11.16], [10.399, 1.118, 17.573], [3.788, 9.513, 8.287], [1.086, 4.467, 8.195], [6.609, 2.054, 5.635], [2.963, 7.455, 6.317], [3.936, 6.897, 10.23], [4.731, 3.863, 6.01], [5.299, 10.189, 13.945], [4.66, 5.52, 9.863], [4.02, 1.155, 5.481], [2.445, 3.638, 11.129], [3.681, 4.232, 14.603], [1.729, 9.006, 16.967], [8.201, 5.135, 7.316], [9.337, 1.757, 5.887], [6.716, 5.608, 6.747], [9.859, 3.343, 12.504], [8.079, 3.522, 7.344], [2.84, 0.066, 7.519], [6.01, 0.874, 8.509], [3.866, 4.383, 10.757], [5.057, 2.26, 6.167], [9.622, 5.495, 6.546], [10.094, 4.219, 11.153], [8.433, 2.996, 13.343], [3.342, 8.028, 7.794], [1.396, 0.926, 5.439], [5.08, 5.308, 6.734], [3.87, 4.312, 16.221], [7.771, 10.408, 17.445], [7.493, 1.018, 7.83], [2.864, 10.269, 13.212], [3.297, 8.423, 14.824], [1.676, 6.366, 6.334], [8.725, 7.083, 13.836], [4.049, 9.246, 13.612], [9.986, 3.174, 9.88], [4.261, 6.503, 5.936], [3.612, 9.514, 9.92], [6.412, 10.472, 16.518], [0.707, 5.04, 6.683], [8.384, 9.074, 11.307], [0.707, 1.94, 7.711], [2.356, 2.7, 12.395], [5.08, 1.998, 7.78], [0.421, 8.462, 14.649], [9.004, 4.727, 23.022], [7.457, 5.442, 16.01], [8.375, 6.87, 18.703], [3.752, 2.141, 24.127], [7.252, 2.142, 24.129], [1.955, 5.226, 20.792], [5.501, 6.09, 24.502], [5.393, 3.566, 19.226], [0.486, 7.966, 19.442], [6.162, 7.783, 15.044], [8.903, 7.514, 20.956], [9.117, 8.754, 19.379], [0.248, 8.864, 22.746], [9.005, 3.285, 24.551], [3.752, 8.863, 22.743], [4.966, 3.267, 16.827], [8.772, 1.216, 17.328], [3.756, 6.142, 22.544], [5.545, 4.947, 20.93], [0.448, 5.165, 18.662], [7.246, 8.862, 22.744], [8.997, 9.976, 23.029], [7.25, 6.143, 22.544], [8.998, 0.842, 24.501], [1.769, 2.403, 20.505], [2.116, 9.188, 18.914], [5.5, 9.98, 23.032], [7.257, 3.613, 22.735], [2.001, 3.283, 24.545], [0.022, 1.32, 20.518], [3.28, 0.874, 15.864], [4.62, 1.19, 17.237], [5.725, 7.255, 19.874], [0.253, 6.144, 22.542], [5.505, 4.73, 23.02], [5.501, 0.845, 24.508], [0.249, 7.386, 24.132], [6.338, 1.843, 18.533], [3.751, 7.388, 24.132], [7.393, 10.068, 19.011], [8.996, 8.531, 24.556], [5.422, 10.306, 20.927], [0.07, 6.19, 20.427], [9.089, 10.222, 20.915], [7.369, 6.142, 20.429], [0.251, 2.14, 24.126], [2.0, 6.088, 24.498], [3.755, 3.612, 22.734], [2.001, 0.841, 24.499], [0.248, 0.893, 22.542], [0.15, 0.03, 18.796], [7.075, 1.049, 20.418], [7.247, 7.387, 24.133], [5.435, 2.335, 20.813], [1.991, 3.827, 19.052], [2.0, 9.975, 23.027], [3.998, 6.325, 20.411], [3.797, 0.995, 20.456], [2.104, 10.214, 20.777], [9.044, 4.915, 20.836], [8.807, 2.192, 20.19], [3.816, 10.369, 18.62], [3.758, 0.893, 22.544], [2.0, 8.53, 24.554], [1.79, 10.09, 15.101], [0.665, 0.7, 13.746], [7.248, 0.893, 22.545], [0.253, 3.613, 22.732], [5.498, 8.534, 24.561], [2.004, 4.727, 23.02], [9.001, 6.09, 24.5], [5.503, 3.287, 24.547], [8.75, 0.033, 10.53], [3.806, 4.886, 19.016], [6.324, 7.18, 17.377], [6.71, 9.516, 14.79], [1.199, 0.188, 11.596], [1.157, 4.714, 11.185], [8.76, 5.493, 14.702], [4.327, 8.228, 12.331], [6.905, 4.813, 18.77], [1.738, 6.774, 16.21], [4.387, 5.876, 16.36], [2.37, 4.129, 16.87], [3.654, 2.337, 18.792], [0.68, 0.941, 16.233], [8.998, 2.678, 14.789], [1.147, 2.906, 14.566], [5.568, 5.826, 14.008], [8.855, 4.091, 17.626], [8.609, 9.039, 17.241], [3.097, 7.525, 19.099]]}, "structure_after_r2SCAN": {"cell_angstrom": [10.5, 10.5, 30.0], "elements": "O O Si O O O O O O Si Si O Si Si Si O O O Si O O O Si O O O Si Si O O Si O O O Si O Si O O Si O O O O O Si O Si O Si Si O O Si Si Si O O O O O Si O O O O Si Si O O O O Hf O O Hf Hf O O Hf O O O Hf O O O O O O O O O Hf O O O Hf Hf O O Hf O Hf O O Hf O Hf O Hf O O O Hf O Hf Hf O O O O O Hf Hf O Hf Hf Hf Hf O O O O O O Hf O O O O Hf O O O O Ac Ga Ac O Ga O O Ac O O O O O Ac Ac Ac O O", "tags": "01111011100000101111101111100001011011100010001001100011011011101101010121122121111122211211222211222111122221212111122222112112111111221122222211111111111111111111", "positions_angstrom": [[4.499, 5.243, 8.264], [2.055, 2.616, 9.831], [7.221, 0.652, 11.26], [-0.098, 2.262, 18.329], [1.669, 8.344, 11.085], [5.368, 9.921, 8.094], [7.494, 1.807, 12.339], [6.822, 9.675, 11.884], [9.435, 8.795, 12.342], [0.792, 3.009, 8.914], [7.914, 2.068, 6.64], [8.447, 5.785, 8.773], [2.76, 0.124, 5.9], [0.438, 2.083, 6.129], [7.787, 6.051, 10.221], [2.792, 8.955, 5.486], [10.084, 5.029, 15.444], [7.86, 7.65, 10.493], [9.148, 8.373, 13.956], [6.212, 5.55, 10.33], [8.13, 9.508, 14.493], [0.823, 3.657, 5.745], [3.221, 8.156, 10.898], [6.183, 1.127, 10.101], [7.418, 4.306, 13.375], [8.862, 5.262, 11.147], [10.002, 0.878, 17.565], [3.788, 9.513, 8.287], [1.086, 4.467, 8.195], [6.609, 2.054, 5.635], [2.963, 7.455, 6.317], [3.858, 6.854, 10.164], [4.731, 3.863, 6.01], [4.978, 10.003, 13.923], [4.598, 5.479, 9.876], [4.02, 1.155, 5.481], [2.382, 3.562, 11.168], [3.306, 4.06, 14.644], [1.375, 8.834, 16.988], [8.201, 5.135, 7.316], [9.337, 1.757, 5.887], [6.716, 5.608, 6.747], [9.687, 3.218, 12.482], [8.079, 3.522, 7.344], [2.84, 0.066, 7.519], [6.01, 0.874, 8.509], [3.799, 4.362, 10.809], [5.057, 2.26, 6.167], [9.622, 5.495, 6.546], [10.016, 4.132, 11.179], [8.249, 2.901, 13.334], [3.342, 8.028, 7.794], [1.396, 0.926, 5.439], [5.08, 5.308, 6.734], [3.496, 4.113, 16.262], [7.356, 10.178, 17.445], [7.493, 1.018, 7.83], [2.54, 10.025, 13.225], [2.964, 8.224, 14.846], [1.676, 6.366, 6.334], [8.407, 6.948, 13.786], [3.737, 9.028, 13.64], [9.969, 3.133, 9.858], [4.261, 6.503, 5.936], [3.619, 9.47, 9.912], [5.998, 10.239, 16.524], [0.707, 5.04, 6.683], [8.209, 8.987, 11.318], [0.707, 1.94, 7.711], [2.241, 2.563, 12.38], [5.08, 1.998, 7.78], [0.078, 8.292, 14.696], [8.54, 4.508, 23.025], [7.097, 5.258, 15.931], [7.981, 6.609, 18.721], [3.288, 1.922, 24.13], [6.788, 1.923, 24.132], [1.488, 4.987, 20.81], [5.037, 5.871, 24.505], [4.953, 3.353, 19.232], [0.045, 7.73, 19.456], [5.786, 7.594, 15.004], [8.432, 7.293, 20.966], [8.685, 8.512, 19.388], [-0.216, 8.645, 22.749], [8.541, 3.066, 24.554], [3.288, 8.644, 22.746], [4.562, 3.038, 16.854], [8.375, 0.963, 17.296], [3.292, 5.923, 22.546], [5.101, 4.72, 20.938], [0.002, 4.908, 18.673], [6.782, 8.643, 22.747], [8.533, 9.757, 23.032], [6.786, 5.924, 22.546], [8.534, 0.623, 24.504], [1.348, 2.154, 20.528], [1.679, 8.964, 18.931], [5.036, 9.761, 23.035], [6.792, 3.394, 22.738], [1.537, 3.064, 24.548], [-0.422, 1.083, 20.51], [2.929, 0.702, 15.842], [4.215, 0.966, 17.257], [5.278, 7.02, 19.868], [-0.212, 5.925, 22.545], [5.041, 4.511, 23.023], [5.037, 0.626, 24.511], [-0.215, 7.168, 24.135], [5.927, 1.63, 18.546], [3.286, 7.169, 24.135], [6.973, 9.851, 19.01], [8.532, 8.312, 24.559], [4.968, 10.081, 20.931], [-0.389, 5.946, 20.411], [8.659, 9.984, 20.92], [6.918, 5.905, 20.426], [-0.214, 1.921, 24.128], [1.536, 5.869, 24.501], [3.29, 3.393, 22.736], [1.536, 0.622, 24.502], [-0.216, 0.674, 22.545], [-0.279, -0.221, 18.785], [6.622, 0.829, 20.415], [6.783, 7.168, 24.136], [4.985, 2.111, 20.817], [1.549, 3.586, 19.066], [1.536, 9.756, 23.03], [3.555, 6.103, 20.409], [3.334, 0.78, 20.46], [1.642, 9.985, 20.796], [8.582, 4.688, 20.856], [8.358, 1.959, 20.229], [3.374, 10.157, 18.639], [3.294, 0.674, 22.547], [1.536, 8.312, 24.557], [1.452, 9.905, 15.103], [0.397, 0.569, 13.75], [6.784, 0.674, 22.548], [-0.212, 3.394, 22.734], [5.033, 8.315, 24.564], [1.54, 4.508, 23.023], [8.537, 5.871, 24.503], [5.039, 3.068, 24.55], [8.604, -0.053, 10.56], [3.354, 4.649, 19.053], [5.94, 7.014, 17.377], [6.372, 9.305, 14.772], [0.988, 0.125, 11.591], [1.076, 4.625, 11.246], [8.46, 5.379, 14.685], [4.05, 8.047, 12.336], [6.454, 4.596, 18.753], [1.406, 6.576, 16.249], [4.02, 5.661, 16.421], [1.989, 3.905, 16.898], [3.222, 2.111, 18.799], [0.335, 0.753, 16.251], [8.752, 2.583, 14.798], [0.902, 2.772, 14.623], [5.264, 5.576, 14.028], [8.421, 3.863, 17.598], [8.157, 8.783, 17.245], [2.627, 7.284, 19.103]]}, "run_times": ["melt and quench of 2 cells with the learned potential PET-MAD, 64 runs (164 atoms): 3,773 to 7,438 s each on 4 vCPUs (AMD EPYC).", "r²SCAN relaxation, 128 runs (164 atoms): 340 to 8,489 s each on 16 vCPUs (AMD EPYC, Intel Xeon).", "HSE06 single point, 4 runs (164 atoms): 819 to 1,460 s each on 16 vCPUs (AMD EPYC)."]}